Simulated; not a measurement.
{"formula": "Pd4SnGe3", "space_group": "Pm", "property": "band gap", "method": {"name": "HSE06, without phonons or spin–orbit coupling", "program": "our DFT code", "known_error": "In our tests HSE06 closed several narrow gaps, of up to 0.3 eV, and an optical one of 0.75 eV. A zero can also be false where the real crystal has a lower symmetry."}, "values": {"band_gap_eV": 0.0, "band_gap_with_spin_orbit_eV": null}, "structure": {"cell": {"a": 5.906, "b": 3.623, "c": 6.36, "beta": 90.21}, "sites": [["Pd", "1a", 0, 0, 0], ["Pd", "1a", 0.4888, 0, 0.894], ["Pd", "1b", 0.014, 0.5, 0.3645], ["Pd", "1b", 0.4867, 0.5, 0.4952], ["Sn", "1a", 0.812, 0, 0.6066], ["Ge", "1a", 0.3138, 0, 0.2674], ["Ge", "1b", 0.1913, 0.5, 0.775], ["Ge", "1b", 0.6901, 0.5, 0.1114]], "relaxed_in": "r²SCAN", "starting_structure": "a calculated one from the Open Quantum Materials Database"}, "ground_state": {"method": "r²SCAN", "program": "our DFT code", "energy_above_hull_meV_per_atom": 16, "band_gap_eV": 0.0, "band_gap_with_spin_orbit_eV": 0.0, "magnetic_order": "none"}, "repeats": [{"of": "relaxation and ground state", "report": ["Where the record gives no value, any figure that this repeat has for it isn't a value either.", "VASP relaxed Pd₄SnGe₃ again in r²SCAN, from our DFT code's structure but with its own starting spins, with VASP's own PAW files and energies of the elements. Our DFT code's values are in brackets.", "It has space group Pm, with a = 5.906 Å (5.906 Å), b = 3.621 Å (3.623 Å), c = 6.372 Å (6.360 Å), β = 90.14° (90.21°), and no atom shifted by more than 0.005 Å within the cell.", "Formation energy: −0.426 eV per atom (−0.424).", "Volume: 17.03 Å³ per atom (17.01).", "Gap in HSE06: 0.00 eV (0.00).", "Gap in r²SCAN: 0.00 eV (0.00)."], "run_times": {"this_calculation": ["The learned potential PET-OMat, finite-difference Hessian to precondition DFT's relaxation, 2 runs (8 atoms): 11 to 13 s each on 4 vCPUs (AMD EPYC).", "Our DFT code, HSE06 single point with band energies (8 atoms, 24 k-points, bands at 3 k-points): 12 s on 16 vCPUs (AMD EPYC)."]}}], "notes_on_the_results": {"notes": ["HSE06 with spin–orbit coupling wasn't run, since so plain a metal would have no gap with it either."]}, "run_times": {"this_property": ["Our DFT code, HSE06 single point with band energies (8 atoms, 120 k-points, bands at 7 k-points): 34 s on 16 vCPUs (AMD EPYC)."]}}